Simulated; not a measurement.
{"formula": "Ba4MnRuO8", "space_group": "Cmmm", "property": "magnetic ordering temperature, exchange couplings and magnons", "method": {"name": "r²SCAN+U (U = 1.7 eV on Mn) fit to collinear orders' energies, with a classical Monte Carlo", "program": "The DFT code and UppASD 6.0.2", "known_error": "On oxides and fluorides with a U it was mostly too low, and came within a quarter of the measured ordering temperature for 7 of 9 in our first test but only 1 of 11 in a second, where it gave 0.1 to 2 times the measured one, and it was far too high for a ferromagnetic iodide."}, "notes": ["These values belong to the calculated collinear order, which may well not be the real one, and another order would have others.", "The couplings are from the energies of collinear orders, with the relaxed crystal held. 19 runs were made, in cells of up to 28 atoms. The k-meshes have 45 to 96 points.", "The Curie–Weiss temperature is much rougher than an ordering temperature, and can have the wrong sign where couplings compete.", "A coupling's neighbours are the number of such pairs that an atom of its first site has, on average.", "With a U the couplings and magnons may still be too strong. Classical spins order too low, which can hide that in the temperature.", "The remaining notes are on the crystal's structure and ground state.", "r²SCAN+U can choose the wrong magnetic order, or give one to a crystal that really has none."], "caution": "Some of these results are doubtful; see the notes after them.", "structure": {"cell": {"a": 5.75, "b": 13.087, "c": 5.748}, "sites": [["Ba", "4i", 0, 0.3557, 0], ["Ba", "4j", 0, 0.1425, 0.5], ["Mn", "2a", 0, 0, 0], ["Ru", "2c", 0.5, 0, 0.5], ["O", "4i", 0, 0.1476, 0], ["O", "4j", 0, 0.3477, 0.5], ["O", "8o", 0.2593, 0, 0.2587]], "relaxed_in": "r²SCAN+U (U = 1.7 eV on Mn)", "starting_structure": "a guess, made by putting other elements into another crystal's structure, and relaxing or resizing it with learned potentials"}, "values": {"neel_temperature_K": 21, "mean_field_temperature_K": 66, "curie_weiss_temperature_K": -98, "model_keeps_the_order": true, "magnon_bandwidth_meV": null, "mean_spins_with_what_they_induce_μB": {"Mn": 4.0, "Ru": 3.0}, "chief_couplings": [{"pair": "Mn–Ru", "distance_Å": 4.07, "neighbours": 4, "spins": "opposed", "J_meV": -5.53}, {"pair": "Ru–Ru", "distance_Å": 5.75, "neighbours": 4, "spins": "parallel", "J_meV": -2.86}]}, "ground_state": {"method": "r²SCAN+U", "program": "dft", "energy_above_hull_meV_per_atom": 0, "magnetic_order": "antiferromagnetic", "kind_of_order_is_decided_in_this_method": false}, "notes_on_the_results": {"notes": ["They are fitted to E = −Σ J e·e over pairs of unit vectors, so a positive J favours parallel spins. There are 7 couplings, out to 7.1 Å, which take in those of longer bonds. Of the couplings, 4 are too small to tell from none, and taken as none. The fit misses the energies by 0.68 meV per spin, where those energies span 23 meV per spin. So large a misfit could hide weak couplings that matter, so the results are rough.", "All of one atom's couplings add up to: Mn +22.1, Ru +10.7 meV. In such a sum each counts as positive where it favours this order. In the model, parallel spins lie 22 meV per spin above this order, with the structure held.", "This order isn't quite stable in the model, but cooling it in UppASD finds nothing that is lower by a thousandth of its energy.", "In one direction its order has next to no stiffness, since its layers or chains are hardly coupled or since couplings cancel, and a lone layer or chain of such spins never quite orders. So the Monte Carlo's figure is only an estimate: the temperature at which the order spreads across the finite sample that was simulated, or across one of its layers. Whether and where the real crystal orders would depend on its anisotropy and on quantum fluctuations, which are left out.", "Since this order isn't stable in the model, it has no magnons.", "With the same couplings, quantum spins that all had one S would have mean-field and Curie–Weiss temperatures (S + 1)/S times as large as these classical ones. But the model's moments differ in size, and if the real spins do too, no such factor holds.", "The remaining notes are on the crystal's structure and ground state.", "The magnetic order is undecided, since the lowest states are too close to rank with confidence.", "The crystal has moments on Ru, which has no U, and in our tests on such compounds the gap in r²SCAN+U was typically a third of HSE06's.", "The ground state leaves out spin–orbit coupling, which is strong on Ru, and can change or remove the moments, and with them the order and any gap."]}, "run_times": {"this_property": ["r²SCAN+U single point, 17 runs (28 atoms, spin-polarised): from 12 s (45 k-points) to 31 s (50 k-points) on 16 vCPUs (AMD EPYC), summing to 5.4 min.", "r²SCAN+U single point, 2 runs (14 atoms, 96 k-points, spin-polarised): 21 to 23 s each on 4 vCPUs (AMD EPYC).", "UppASD, classical Heisenberg Monte Carlo temperature scan with the model's ground state (4 spins and 12 couplings per cell, supercells of some thousands of spins): 33 s on 16 vCPUs (AMD EPYC).", "Together these used 98 vCPU-minutes."]}}